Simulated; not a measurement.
{"formula": "WSi2O6", "space_group": "C2/c", "property": "pair of antisites", "of": {"defect": "Si and W on each other's sites", "charge": 0}, "method": {"name": "r²SCAN+U (U = 3 eV on W) supercell, relaxed in a fixed cell", "program": "dft", "known_error": "It wasn't checked against measurement; in our tests larger cells changed it by up to 0.52 eV, and may change it by more where the two atoms aren't neighbours or leave their sites."}, "notes": ["Two nearby atoms of unlike elements, from among Si and W, were exchanged in a ferromagnetic supercell of 108 atoms that repeats every 10.6 Å, and all atoms were relaxed in the fixed cell.", "Only the neutral defect was calculated, though in a crystal with a gap a charged one may cost less.", "The values leave out spin–orbit coupling.", "The remaining notes are on the crystal's structure and ground state.", "The gap in r²SCAN+U may be too narrow, but a U on Mo or W can also open a gap in a crystal that is really a metal.", "The magnetic orders were compared without spin–orbit coupling, which is strong on W, and can change which is lowest.", "r²SCAN+U can choose the wrong magnetic order, or give one to a crystal that really has none."], "caution": "Some of these results are doubtful; see the notes after them.", "structure": {"cell": {"a": 9.724, "b": 9.093, "c": 5.373, "beta": 110.65}, "sites": [["W", "4e", 0, 0.1061, 0.25], ["Si", "8f", 0.1933, 0.4187, 0.2457], ["O", "8f", 0.1237, 0.0641, 0.6352], ["O", "8f", 0.1397, 0.2516, 0.2082], ["O", "8f", 0.1387, 0.4977, 0.4636]], "relaxed_in": "r²SCAN+U (U = 3 eV on W)", "starting_structure": "a calculated one from the Alexandria database"}, "values": {"energy_to_exchange_two_nearby_atoms_eV": 2.21}, "ground_state": {"method": "r²SCAN+U", "program": "dft", "energy_above_hull_meV_per_atom": 84, "magnetic_order": "ferromagnetic", "kind_of_order_is_decided_in_this_method": false}, "notes_on_the_results": {"notes": ["The cheapest pair is Si–W (3.41 Å), whose exchange takes 2.21 eV.", "The mean distance to the atoms that were nearest to each site goes from 1.62 to 1.92 Å with W on Si's site (4 O) and from 2.06 to 1.87 Å with Si on W's site (6 O, which end at 1.67 to 2.45 Å). Those atoms are each site's nearest before the swap, and needn't be so afterwards. The distances that shorten by 0.4 Å or more, to under 3.6 Å, are 1 O–W from 3.21 to 2.36 Å, 1 Si–W from 4.00 to 3.41 Å, 1 O–W from 4.02 to 3.40 Å, 1 O–W from 4.03 to 3.58 Å, 1 O–O from 3.09 to 2.45 Å, 1 O–O from 2.91 to 2.50 Å and 3 more, which may include new bonds. In all, 2 O move by 0.7 Å.", "The exchanged atoms' moments: W +0.8 μB, against +0.9 on its own site. Each is counted in a sphere whose size follows the atom's shortest bond, so part of a change can come from that. The crystal's gap in r²SCAN+U is 1.92 eV, and the swap leaves no level deep in it, and no free electrons or holes. Its empty levels lie down to about 0.2 eV under the conduction band, and its filled levels lie up to about 0.1 eV above the valence band.", "With a U, electrons can settle in several states. Those beside the swap weren't fully searched, and no start moved an electron between atoms, so a lower state may have been missed.", "A learned potential (PET-OMat) gave DFT its first guesses, and found no other low minimum by pushing the atoms around this pair, leaving aside any in which it goes back. Also relaxed: Si–W (3.25 Å), 0.27 eV higher; Si–W (3.43 Å), 0.31 eV higher.", "The remaining notes are on the crystal's structure and ground state.", "Started from a learned potential's guess instead, DFT relaxes the crystal into another form, with space group C2/c and 11.99 Å³ per atom, which is 10 meV per atom lower.", "Another structure of this formula, one from the Materials Project in space group C2/c too, with much the same sites but 3% smaller in volume, lies 10 meV per atom below the crystal.", "The magnetic order is undecided, since the lowest states are too close to rank with confidence.", "The gap depends on the order: in r²SCAN+U and on the same k-points, another state, with opposed spins and no net moment, has a gap that is 0.06 eV wider.", "A U works against bonds between atoms of Mo or W, and favours moments in their place. In this crystal, atoms of Mo or W have moments, and their polyhedra share edges or faces. Not all such neighbours really bond. But if these do, their moments, their couplings and the gap may be false, and a form with shorter bonds may be more stable. An oxide may also seem much more stable than it is: of 36 with such moments, the U lowered the energy above the hull in 28, and by over 100 meV per atom in 11."]}, "run_times": {"this_property": ["The learned potential PET-OMat, relaxations of a supercell with an antisite pair (108 atoms, 3 defect positions): 4.2 min on 16 vCPUs (AMD EPYC).", "r²SCAN+U relaxation in a fixed cell, 5 runs (108 atoms, 4 k-points, spin-polarised): from 94 s (7 steps) to 3.5 min (18 steps) on 16 vCPUs (AMD EPYC), summing to 12 min.", "r²SCAN+U single point, 4 runs (108 atoms, spin-polarised): from 55 s (4 k-points) to 80 s (12 k-points) on 16 vCPUs, summing to 4.4 min.", "r²SCAN+U single point, 2 runs (18 atoms, spin-polarised): 15 s (24 k-points) and 55 s (72 k-points) on 4 vCPUs (Intel Xeon).", "Together these used 5.6 vCPU-hours.", "Its runs, timed or not, include those on the perfect crystal."]}}